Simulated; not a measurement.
{"formula": "Ca2NiAsO6", "space_group": "P2_1/m", "property": "orbital make-up of the electronic states", "method": {"name": "r²SCAN+U (U = 2.4 eV on Ni), with Löwdin's projections of the states", "program": "our DFT code", "known_error": "In our tests on eleven compounds of Cr to Ni, VASP's U, which acts on other orbitals than our DFT code's, gave the d states 1 to 9 points more of the valence edge, in one made the lowest empty state another band's, and moved the d states' centre up by up to 0.4 eV and the anion's p down by up to 0.6 in the five where those were compared, while another choice of orbitals often changes a share by 10 to 60% of itself."}, "notes": ["Our DFT code projects the states on free atoms' orbitals, made orthogonal by Löwdin's method, and our own script averages over energy, so counts and shares are approximate.", "A shell's centre is the mean energy of the middle 80% of its filled states, over all its element's atoms, and its marks are the means around their 10% and 90% points. Its count includes its share of the bonds, so a formally empty shell has one too.", "What a shell has below the lowest energy that is counted, as in the 2s bands of N, O and F, is left out, so its count can be short.", "Energies are from the valence-band top, and states are counted down to −12 eV, or −17 for As 4s. A shell may have gaps between its marks, so its centre is a mean and needn't be a level. Weight in a distant band can pull a mark far out, and the centre too.", "The U lowers the filled states of the shell that it acts on and raises the empty ones, so these figures depend on its size.", "The shares of the highest filled and the lowest empty state are means over any states that are degenerate with them. Those within 0.3 eV can differ, since a flatter band nearby can outweigh that state.", "The rest of the states lies in shells that aren't named, such as most elements' outer s, or in no orbital, as between the atoms. Most metals' empty p shells aren't projected on, so their neighbours' counts and shares take in part of that weight.", "The empty d shell of Ca is projected on for the shares, and not for the counts.", "The d shell of Ca is wide enough to take in part of the neighbours' states, so its weight in the filled states can be too high.", "The remaining notes are on the crystal's structure and ground state.", "In our tests on oxides, the gap in r²SCAN with a U missed measured ones by 0.5 eV on average, and was about as often too wide as too narrow.", "r²SCAN+U can choose the wrong magnetic order, or give one to a crystal that really has none."], "caution": "The crystal's structure or ground state is in some doubt; see the notes after the results.", "values": {"filled_shells": {"Ni 3d": {"electrons_per_atom": 8.1, "centre_eV": -3.25, "lower_mark_eV": -5.1, "upper_mark_eV": -0.8}, "As 4s": {"electrons_per_atom": 0.6, "centre_eV": -9.35, "lower_mark_eV": -10.2, "upper_mark_eV": -5.8}, "As 4p": {"electrons_per_atom": 1.1, "centre_eV": -5.52, "lower_mark_eV": -7.3, "upper_mark_eV": -3.0}, "O 2p": {"electrons_per_atom": 5.1, "centre_eV": -2.23, "lower_mark_eV": -5.6, "upper_mark_eV": -0.4}}, "shares_within_0.3_eV_of_the_valence_band_top_percent": {"O 2p": 84, "Ni 3d": 11, "Ca 3d": 3, "the rest": 2}, "shares_within_0.3_eV_of_the_conduction_band_bottom_percent": {"O 2p": 72, "Ni 3d": 22, "Ca 3d": 1, "the rest": 4}, "shares_of_the_highest_filled_state_percent": {"O 2p": 85, "Ni 3d": 11, "Ca 3d": 3, "the rest": 2}, "shares_of_the_lowest_empty_state_percent": {"O 2p": 71, "Ni 3d": 23, "Ca 3d": 2, "the rest": 4}}, "structure": {"cell": {"a": 5.29, "b": 7.393, "c": 5.397, "beta": 87.91}, "sites": [["Ca", "2e", 0.0108, 0.25, 0.5564], ["Ca", "2e", 0.4919, 0.25, 0.0428], ["Ni", "2a", 0, 0, 0], ["As", "2d", 0.5, 0, 0.5], ["O", "2e", 0.5824, 0.25, 0.4826], ["O", "2e", 0.9258, 0.25, 0.9848], ["O", "4f", 0.2303, 0.0366, 0.3122], ["O", "4f", 0.3052, 0.0393, 0.7842]], "relaxed_in": "r²SCAN+U (U = 2.4 eV on Ni)", "starting_structure": "a calculated one from the Open Quantum Materials Database"}, "ground_state": {"method": "r²SCAN+U", "program": "our DFT code", "energy_above_hull_meV_per_atom": 134, "magnetic_order": "antiferromagnetic"}, "notes_on_the_results": {"notes": ["The remaining notes are on the crystal's structure and ground state.", "The electrons with a U may settle in several states, and this is the lowest that a search found in this cell."]}, "run_times": {"this_property": ["Our DFT code, r²SCAN+U single point with density of states, 2 runs (40 atoms, 4×4×4 k-mesh, 8×8×8 k-mesh for the density of states, spin-polarised): 5.1 to 5.2 min each on 16 vCPUs (AMD EPYC).", "Of these, the runs added for the analysis of the shells (methods run: r²SCAN+U) used 82 vCPU-minutes.", "Of these, the runs added for the analysis of the band edges (methods run: r²SCAN+U) used 84 vCPU-minutes.", "A calculation may also rest on runs that weren't added for it."]}}